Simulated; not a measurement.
{"formula": "RbFeRu2O8", "space_group": "C2/m", "property": "band gap", "method": {"name": "HSE06, without phonons or spin–orbit coupling", "program": "dft", "known_error": "In our tests on 44 magnetic insulators of 3d metals, HSE06 missed the measured gap, mostly an edge of absorption, by 0.7 eV on average, and was usually too wide."}, "notes": ["Whether the gap is direct is judged in the zone of the magnetic cell, which is twice as large as the crystal's primitive cell and folds its bands.", "An atomic sphere holds only a third to three quarters of a 4d or 5d ion's spin.", "The remaining notes are on the crystal's structure and ground state.", "r²SCAN+U can choose the wrong magnetic order, or give one to a crystal that really has none."], "caution": "Some of these results are doubtful; see the notes after them.", "structure": {"cell": {"a": 8.431, "b": 5.732, "c": 8.147, "beta": 97.92}, "sites": [["Rb", "2a", 0, 0, 0], ["Fe", "2c", 0, 0, 0.5], ["Ru", "4i", 0.3892, 0, 0.7016], ["O", "4i", 0.2344, 0, 0.5299], ["O", "4i", 0.3201, 0, 0.891], ["O", "8j", -0.0038, 0.244, 0.3201]], "relaxed_in": "r²SCAN+U (U = 2.5 eV on Fe)", "starting_structure": "a calculated one from the Alexandria database"}, "values": {"band_gap_eV": 1.78, "gap_type": "direct", "least_direct_gap_eV": 1.78, "sizes_of_the_largest_moments_within_atomic_spheres_μB": {"Fe": 3.92, "Ru": 0.73, "O": 0.19}}, "ground_state": {"method": "r²SCAN+U", "program": "dft", "energy_above_hull_meV_per_atom": 91, "band_gap_eV": 0.68, "magnetic_order": "antiferromagnetic", "kind_of_order_is_decided_in_this_method": false}, "notes_on_the_results": {"notes": ["HSE06 can hold up moments and open a false gap in a compound of a 4d or 5d metal that is really a metal, as many ruthenates and molybdates are.", "The remaining notes are on the crystal's structure and ground state.", "The magnetic order is undecided, since the lowest states are too close to rank with confidence.", "The gap depends on the order: in r²SCAN+U and on the same k-points, another state, with a net moment of 1.0 μB per formula unit, has a gap that is 0.06 eV narrower.", "The ground state leaves out spin–orbit coupling, which is strong on Ru, and can change or remove the moments, and with them the order and any gap."]}, "run_times": {"this_property": ["HSE06 single point with band energies (24 atoms, 30 k-points, bands at 6 k-points, spin-polarised): 63 s on 16 vCPUs (AMD EPYC)."]}}